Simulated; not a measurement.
{"formula": "ZrSiS", "space_group": "P4/nmm", "property": "the elastic constants, and the bulk, shear and Young's moduli", "method": {"name": "small strains, starting from the crystal as relaxed in vdW-DF2", "program": "VASP 6.6.1", "run_in": "vdW-DF2", "as_run": ["VASP strained the relaxed crystal, in vdW-DF2."], "in_general": "The cell is strained slightly along each independent direction, its atoms are relaxed, and the elastic constants are read from the stresses, in the ground state's own method and magnetic order. The moduli are Hill's means for a dense polycrystal at 0 K. They say how a perfect crystal gives at first, and nothing of when it yields or breaks. Our DFT code, VASP or ABINIT gives the forces and stresses, and our own scripts fit the constants to them. Outside our DFT code they also relax the atoms, and they correct VASP's stress for its cutoff."}, "notes": ["VASP strained the relaxed crystal, in vdW-DF2."], "structure": {"origin_choice": 2, "cell": {"a": 3.639, "c": 8.364}, "sites": [["Zr", "2c", 0.25, 0.25, 0.2648], ["Si", "2a", 0.75, 0.25, 0], ["S", "2c", 0.25, 0.25, 0.6251]], "relaxed_in": "vdW-DF2", "starting_structure": "a measured one from the Crystallography Open Database"}, "values": {"bulk_modulus_in_GPa": 103, "shear_modulus_in_GPa": 70, "Young's_modulus_in_GPa": 172}, "notes_on_the_results": {"notes": ["Elastic constants in GPa (atoms relaxed under strains of about 2%, x along a and y in the plane of a and b): C₁₁ = 217, C₁₂ = 49.2, C₁₃ = 69.7, C₃₃ = 131, C₄₄ = 73.4, C₆₆ = 96.0.", "A polycrystal, by Hill's mean: bulk modulus 103 GPa, shear modulus 70.3 GPa, Young's modulus 172 GPa, Poisson's ratio 0.22."]}, "run_times": {"this_calculation": ["The learned potential PET-OMat, finite-difference Hessian to precondition DFT's relaxation, 4 runs (6 atoms): 11 to 12 s each on 4 vCPUs (AMD EPYC), summing to 45 s.", "VASP, vdW-DF2 relaxation in a fixed cell for the elastic constants, 4 runs (6 atoms, 2,888 k-points): from 6.8 min (3 steps) to 17 min (4 steps) on 16 vCPUs, summing to 42 min.", "Together these used 11 vCPU-hours."]}}